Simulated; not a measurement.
{"formula": "Sr5SnS6", "space_group": "C2/m", "property": "band gap under pressure", "method": {"name": "r²SCAN+rVV10, from cells of slightly less and more volume with the shape and atoms relaxed, at 0 K", "program": "dft", "known_error": "In our tests of r²SCAN on nine mostly stiff crystals without moments, the gap's dE/d ln V was on average 1.0 eV from the measured one and its dE/dP 7 meV per GPa, though a soft crystal's error per GPa can be many times that."}, "notes": ["The slopes leave out spin–orbit coupling, which can change them.", "The remaining notes are on the crystal's structure and ground state.", "The gap in r²SCAN+rVV10 is typically 20 to 30% too narrow, by our tests."], "structure": {"cell": {"a": 7.336, "b": 12.705, "c": 7.334, "beta": 109.46}, "sites": [["Sr", "2a", 0, 0, 0], ["Sr", "4g", 0, 0.3346, 0], ["Sr", "4h", 0, 0.1669, 0.5], ["Sn", "2d", 0, 0.5, 0.5], ["S", "4i", 0.2512, 0, 0.7485], ["S", "8j", 0.2488, 0.3342, 0.7492]], "relaxed_in": "r²SCAN+rVV10", "starting_structure": "a calculated one from the Alexandria database"}, "values": {"gap_slope_with_pressure_meV_per_GPa": -86.6, "gap_slope_with_log_volume_eV": 4.8, "least_direct_gap_slope_with_log_volume_eV": 4.55, "hydrostatic_bulk_modulus_GPa": 55.5}, "ground_state": {"method": "r²SCAN+rVV10", "program": "dft", "energy_above_hull_meV_per_atom": 31, "band_gap_eV": 2.3, "band_gap_with_spin_orbit_eV": 2.3, "magnetic_order": "none"}, "notes_on_the_results": {"notes": ["With 2% less and more volume (steps of 0.02 in ln V), and the shape and atoms relaxed, the pressure changes by +1.16 and −1.06 GPa, which is a bulk modulus of 55.5 GPa. Each 1% of volume changes a by 0.33%, b by 0.34% and c by 0.33%, and the angles too.", "The r²SCAN+rVV10 gap changes by −98 meV when squeezed and by +94 meV when stretched, so dE/d ln V is 4.80 eV and dE/dP is −86.6 meV per GPa.", "The least direct gap changes by −93 meV when squeezed and by +89 meV when stretched, so its dE/d ln V is 4.55 eV and its dE/dP is −82.0 meV per GPa."]}, "run_times": {"this_property": ["r²SCAN+rVV10 relaxation in a fixed cell, 7 runs (12 atoms, 5×5×5 k-mesh): from 9 s (1 step) to 14 s (3 steps) on 16 vCPUs (AMD EPYC), summing to 80 s.", "r²SCAN+rVV10 single point with band energies, 3 runs (12 atoms, bands at 26 k-points): from 16 s to 17 s (both of those: 3×3×3 k-mesh) on 4 vCPUs (AMD EPYC), summing to 50 s.", "Together these used 25 vCPU-minutes."]}}